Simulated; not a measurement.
{"compound": "W(C5H15N2Si)(NtBu)2Br", "formula": "C13H33BrN4SiW", "g_per_mol": 537.3, "ligands_with_charges_guessed_from_their_bond_lengths": {"C5H15N2Si": "CN(C)[N-][Si](C)(C)C, bound by 2 N", "NtBu": "CC(C)(C)[N-2], bound by 1 N", "Br": "[Br-], bound by 1 Br"}, "crystal": "The start is a measured structure (at 173 K, Gaess et al., 2007, doi:10.1021/ic062435e; COD 4333215). Some of its sites were disordered, and only one of each was kept. As it's used here, it's in P2_1/c and is made of molecules, with 4 C13H33BrN4SiW in a primitive cell.", "method": "Plane-wave PAW DFT in VASP 6.6.1, at 520 eV, without spin–orbit coupling. rev-vdW-DF2 relaxed the crystal, with its cell and in its starting symmetry unless a mode at Γ proved clearly unstable, and the free molecule. r²SCAN-D4, r²SCAN+rVV10 and, in all but the dearest crystals, PBE0-D4 are single points on those structures. The compound is taken to stay this crystal and to evaporate whole: melting, other crystal forms, the loss of a ligand and decomposition weren't calculated, so a value doesn't show that it can be sublimed. Each molecule is in a cube that keeps it over 9 Å from its images, with a dipole correction. The crystal's k-mesh is 2×1×1 for its energies, in a primitive cell of 10.2×14.4×14.7 Å, and repeats over at least 10.5 Å for its relaxation. PBE0's exact exchange is cut off at 7 Å in both phases. No larger or smaller molecule was tried in the vapour. Its vibrations weren't calculated, so it has no vapour pressure, and the crystal's stability is untested.", "known_errors": ["In a check against measurements, rev-vdW-DF2 met our marks for enthalpies and temperatures, but missed our mark for changes between like compounds. They're mostly halides, carbonyls, cyclopentadienyls and β-diketonates, with no amide or alkoxide. Some vibrations, single points and gases' shapes were redone after its first scores.", "On 69 measured crystals the enthalpy's mean error was 13% in rev-vdW-DF2, 13% in r²SCAN-D4, 19% in r²SCAN+rVV10 and 11% in PBE0-D4, with biases of +8%, +3%, +17% and +3%. Part of that is the measurements', as two of one compound differ by 13% on average, in the 39 that have several. In rev-vdW-DF2 the change between 92 like pairs was off by 14 kJ/mol (81% of its mean size), with the right sign in 40 of the 53 changes of 10 kJ/mol or more.", "On 29, the kelvins at which a measured pressure is reached were off by 8%, 12%, 8% and 12%, in that order of methods, and the pressures by a mean 1.0, 1.6, 1.0 and 1.7 powers of ten. For the 16 metal-organics, hypothetical packings included, log10 of the calculated pressure over the measured one averaged +1.2, +1.9, +0.1 and +2.4, and 9 M(acac)3's entropies of sublimation were 12 to 20% too high, which r²SCAN+rVV10's high enthalpies offset.", "Hypothetical packings were off by 24% in 25 enthalpies and 15% in 6 temperatures, in rev-vdW-DF2. The worst temperature, ZrBr4's, was off by -44%.", "A second DFT program, our DFT code, repeated 44 early crystals' static energies on the same structures. It differed by a mean 1.5% in r²SCAN+rVV10, but was always lower in rev-vdW-DF2: by 4 to 7% for compounds with carbon, and by up to 18% for halides.", "In small crystals, 680 eV (six tested) or finer grids (five) moved the static energies by 0.6% at most. Another 3 Å on the least vacuum and the mesh's least repeat (eleven) moved them by up to 0.3%, or 2% in SbI3. A larger cell for the vibrations moved six crystals' entropies by up to 1.6%, and their lowest optical modes by up to 7%, but in 39 whose first cell had forces of over 0.04 eV/Å it moved the entropy by up to 6%, and in 17 of those a low mode by 10 to 58%. ", "For a random 30 early molecules of over 35 atoms, a longer search of the gas's shapes, from another seed, gained at most 0.6 kJ/mol (0.3% of the static energy). "], "spin": {"net_unpaired_electrons": "0", "about": "No other spin of the crystal's own molecule was calculated."}, "sublimation": [{"change": "W(C5H15N2Si)(NtBu)2Br, crystal → W(C5H15N2Si)(NtBu)2Br, gas", "static_energy_kJ_per_mol": {"rev-vdW-DF2": 117.8, "r²SCAN-D4": 104.2, "r²SCAN+rVV10": 118.6, "PBE0-D4": 105.4, "range": "14.4 kJ/mol, 13% of their mean size"}, "enthalpy_at_298_K_kJ_per_mol_guessed_as_2RT_less": {"rev-vdW-DF2": 112.8, "r²SCAN-D4": 99.3, "r²SCAN+rVV10": 113.6, "PBE0-D4": 100.5, "range": "14.3 kJ/mol, 13% of their mean size"}}], "parts_of_the_first_static_energy_kJ_per_mol": {"parting_the_rigid_molecules_in_rev-vdW-DF2": 123.0, "their_relaxing_in_the_gas_in_rev-vdW-DF2": -5.2, "the_D4_term_of_r²SCAN-D4": 70.6, "the_D4_term_of_PBE0-D4": 112.4}, "in_rev-vdW-DF2": {"mean_bonds_Å": {"measured": {"W–Br": 2.506, "W–N": 1.922}, "relaxed_crystal": {"W–Br": 2.519, "W–N": 1.947}, "gas": {"W–Br": 2.499, "W–N": 1.954}}, "crystal": {"density_g_per_cm3": 1.679, "short_contacts_between_molecules_Å": {"C···H": 2.79, "H···H": 2.25, "Br···H": 2.94}, "space_group": "P2_1/c", "hall_symbol": "-P 2ybc", "cell_Å_and_degrees": [14.744, 10.215, 14.395, 90.0, 101.304, 90.0], "fractional_sites": "W 0.7847 0.0568 0.8605; Br 0.8634 0.8793 0.7840; Si 0.8103 0.3879 0.9383; N 0.6763 0.0727 0.7823; N 0.7733 0.9877 0.9712; N 0.8308 0.2391 0.8846; N 0.9172 0.1716 0.8920; C 0.5926 0.2093 0.6550; C 0.5102 0.0984 0.7709; C 0.5772 0.9643 0.6526; C 0.7457 0.7756 0.0333; C 0.6200 0.9458 0.0070; C 0.7605 0.9766 0.1364; C 0.5899 0.0865 0.7165; C 0.7246 0.9230 0.0361; C 0.9683 0.2070 0.8175; C 0.9780 0.1701 0.9865; C 0.8829 0.5175 0.8961; C 0.6836 0.4170 0.8967; C 0.8369 0.3789 0.0712; H 0.6020 0.2981 0.6992; H 0.5274 0.2190 0.6025; H 0.6503 0.2027 0.6169; H 0.5028 0.0075 0.8098; H 0.4443 0.1181 0.7217; H 0.5240 0.1793 0.8224; H 0.6342 0.9577 0.6136; H 0.5113 0.9695 0.6011; H 0.5775 0.8750 0.6956; H 0.8207 0.7578 0.0526; H 0.7122 0.7221 0.0839; H 0.7204 0.7372 0.9612; H 0.5832 0.8962 0.0567; H 0.5944 0.9073 0.9352; H 0.6040 0.0512 0.0067; H 0.7290 0.9233 0.1887; H 0.8361 0.9648 0.1558; H 0.7442 0.0815 0.1403; H 0.0049 0.3010 0.8344; H 0.9195 0.2158 0.7498; H 0.0189 0.1296 0.8122; H 0.0068 0.2686 0.0049; H 0.0359 0.1026 0.9856; H 0.9385 0.1377 0.0395; H 0.9573 0.4995 0.9227; H 0.8663 0.6154 0.9203; H 0.8711 0.5200 0.8183; H 0.6656 0.4285 0.8192; H 0.6625 0.5067 0.9295; H 0.6430 0.3346 0.9167; H 0.8070 0.2893 0.0959; H 0.8075 0.4637 0.1024; H 0.9118 0.3784 0.1002"}, "gas": {"W(C5H15N2Si)(NtBu)2Br": {"search": "The learned potential OrbMol-v2 relaxed 40 shaken starts, with any groups turned, and no other isomer tried. DFT relaxed the shape that it has in the crystal's start, and the potential's lowest. The first ended lower, by 1.7 kJ/mol.", "ligand_atoms_at_bonding_distance": "W has 1 Br and 4 N", "dipole_D": 4.06, "structure_Å": "W -0.112 -0.005 -0.269; Br -0.578 -0.774 -2.601; Si 1.509 -1.225 2.660; N 0.964 1.374 -0.532; N -1.660 0.523 0.435; N 0.795 -1.191 1.054; N -0.075 -2.160 0.452; C 3.246 1.973 -1.100; C 1.817 3.505 0.302; C 1.266 3.144 -2.132; C -3.737 1.574 -0.186; C -1.952 2.886 1.015; C -3.202 1.063 2.223; C 1.816 2.488 -0.852; C -2.620 1.510 0.871; C 0.622 -3.226 -0.280; C -1.168 -2.671 1.294; C 2.338 -2.891 2.926; C 2.759 0.166 2.652; C 0.248 -0.925 4.024; H 3.638 1.483 -0.196; H 3.919 2.803 -1.368; H 3.247 1.239 -1.920; H 0.801 3.882 0.488; H 2.468 4.358 0.055; H 2.191 3.041 1.227; H 1.225 2.409 -2.950; H 1.909 3.984 -2.438; H 0.247 3.523 -1.959; H -4.202 0.585 -0.310; H -4.513 2.295 0.116; H -3.324 1.883 -1.158; H -2.685 3.640 1.343; H -1.526 3.203 0.051; H -1.137 2.841 1.754; H -3.964 1.777 2.574; H -3.670 0.071 2.129; H -2.407 1.002 2.983; H 1.042 -3.972 0.417; H 1.428 -2.783 -0.876; H -0.094 -3.716 -0.956; H -0.789 -3.399 2.035; H -1.905 -3.169 0.648; H -1.650 -1.824 1.797; H 1.614 -3.721 2.931; H 2.855 -2.905 3.900; H 3.086 -3.096 2.145; H 3.514 0.019 1.865; H 3.276 0.225 3.623; H 2.264 1.132 2.472; H -0.323 -0.003 3.829; H 0.758 -0.805 4.994; H -0.471 -1.752 4.128"}}}, "run_times": ["r²SCAN single point on a molecule, to choose its spin, in VASP (53 atoms): 99 s on 16 vCPUs (AMD EPYC).", "rev-vdW-DF2 relaxation of a crystal and its cell in VASP (212 atoms): 1,244 s on 32 vCPUs (AMD EPYC).", "single points on a crystal, up to r²SCAN+rVV10, in VASP (212 atoms): 656 s on 32 vCPUs (AMD EPYC).", "single points on a crystal, up to PBE0, in VASP (212 atoms): 1,608 s on 32 vCPUs (AMD EPYC).", "rev-vdW-DF2 single point on a molecule in its crystal's shape, in VASP (53 atoms): 180 s on 16 vCPUs (Intel Xeon).", "a search of a molecule's shapes, with the learned potential OrbMol-v2 (53 atoms): 142 s on 8 vCPUs (Intel Xeon).", "rev-vdW-DF2 relaxation of a molecule in VASP, 2 runs (53 atoms): 1,322 to 1,765 s each on 16 vCPUs (AMD EPYC).", "single points on a molecule, up to r²SCAN+rVV10, in VASP (53 atoms): 652 s on 16 vCPUs (AMD EPYC).", "single points on a molecule, up to PBE0, in VASP (53 atoms): 644 s on 16 vCPUs (Intel Xeon)."]}